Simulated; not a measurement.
{"formula": "CaPdAuBi", "space_group": "F-43m", "property": "optical response and colour of a metal", "method": {"name": "r²SCAN", "program": "dft", "known_error": "In our tests on 21 metals, its reflectance near 633 nm missed the measured one by 4 percentage points in the median, but by 19 to 28 in copper, TiN and AuAl₂, and in an earlier test by 38 in VN."}, "notes": ["The spectrum is that of independent particles, without local fields or spin–orbit coupling. The free electrons' damping isn't calculated, but taken as 0.1 eV. The transitions between bands are smeared by 0.1 eV, and their lifetimes, which would smooth peaks and dips, are left out.", "A reflectance is a flat surface's at normal incidence, and the colour is that of its mirror reflection in daylight. They and ε are means over polarisations. The film is free-standing and has that mean ε, and the sunlight is AM1.5G. The sphere is far smaller than the wavelength, and a value for a range is a mean over photon energy. The dip is the lowest clear local minimum from 390 to 750 nm, and its place is only rough.", "r²SCAN puts the filled d bands of Au too high, so any transitions from them begin too low, in a true metal by some tenths of an eV.", "The lowest plasmon is taken as the first energy at which ε₁ rises through zero with an ε₂ under 2, or under 5 if that zero is sharp. The strongest peak of energy loss can lie far higher. Over 8 eV ε₁ often grazes zero, so the plasmon can be many eV wide, and another zero could have counted. Its energy hasn't been tested against measurement."], "values": {"unscreened_plasma_energy_of_free_electrons_eV": 4.3, "lowest_plasmon_eV": 11.68, "interband_onset_eV": null, "reflectance_percent": {"450 nm": 41, "550 nm": 62, "633 nm": 64, "650 nm": 66}, "permittivity_at_633_nm": {"ε1": -9.1, "ε2": 15}, "dip_in_reflectance": {"wavelength_nm": 450, "reflectance_percent": 41}, "interband_ε2": {"0.5 eV": 32, "0.75 eV": 38, "1 eV": 37, "1.25 eV": 37, "1.5 eV": 48, "2 eV": 15, "3 eV": 10, "5 eV": 7.9}, "plasmonic_quality_−ε1/ε2_at_633_nm": 0.6, "colour_CIELAB": {"L*": 82, "a*": -2, "b*": 16, "C*": 16}, "sunlight_absorbed_by_an_opaque_piece_percent": 38, "daylight_through_a_10_nm_film_percent": 33, "absorption_of_a_small_sphere_in_water_um2_per_um3": {"400 to 700 nm": 22, "700 to 1350 nm": 3.5}, "mean_interband_ε2_from_800_to_2500_nm": 38}, "structure": {"cell": {"a": 7.029}, "sites": [["Ca", "4a", 0, 0, 0], ["Pd", "4c", 0.25, 0.25, 0.25], ["Au", "4d", 0.75, 0.75, 0.75], ["Bi", "4b", 0.5, 0.5, 0.5]], "relaxed_in": "r²SCAN", "starting_structure": "a calculated one from the Open Quantum Materials Database"}, "ground_state": {"method": "r²SCAN", "program": "dft", "energy_above_hull_meV_per_atom": 132, "magnetic_order": "none"}, "notes_on_the_results": {"notes": ["The mean ε₁ first rises through zero at 0.77 eV, but with an ε₂ of 42 that is too damped to count as a plasmon. The lowest zero that is sharp, or has little loss, is the plasmon at 11.68 eV.", "Up to 8 eV, the mean ε₂ of the transitions between bands has a local peak of 49 at 1.4 eV. It is already over 1 at 0.3 eV, the lowest energy that is looked at, so no onset is given. A clear window, in which it stays under 1 just above the plasmon, is looked for only where the plasmon lies under 5 eV.", "Between 0.5 and 5 eV, a small sphere of it in water absorbs with its most prominent peak at 2.62 eV, where its cross-section for each volume is 32 μm² per μm³ and ε is −2.1 + 8.7i. By 5 eV that cross-section has risen further, to 58. The sphere's plasmon needs ε₁ near −3.5 and a small ε₂.", "The remaining notes are on the crystal's structure and ground state.", "Spin–orbit coupling takes the ground state's density of states at the Fermi level from 0.32 to 0.25 per eV per atom."]}, "run_times": {"this_property": ["r²SCAN single point with independent-particle optics (4 atoms, 9×9×9 k-mesh, 68 bands, k·p interpolation between the k-points): 26 s on 4 vCPUs (AMD EPYC)."]}}